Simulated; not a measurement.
{"material": "amorphous In₇₉Mg₂₁ oxide", "nominal_atomic_percent": {"In": 32.99, "Mg": 8.77, "O": 58.25}, "how_its_cells_were_made": "The learned potential PET-MAD-S 1.6 cooled 6 melts of about 102 atoms (starting temperature 3300 to 3700 K) at 73 to 230 K/ps, with its pressure corrected to DFT's, to 45% of their starting temperature, and then to 300 K in a few ps. VASP, in r²SCAN+rVV10 without spin, then relaxed each glass's atoms and volume at 0 K. Springs kept the hot anions from pairing. So fast a quench leaves more disorder than a real glass has, and the composition may really crystallise or unmix.", "remarks": ["Some of these results are doubtful; see the notes after them."], "cell": "Number 5 of 5. One cell's values scatter about the glass's.", "atoms_in_the_cell": {"In": 34, "Mg": 9, "O": 60}, "structure": {"method": "A learned potential's quench, last relaxed in r²SCAN+rVV10 by our DFT code.", "cubic_cell_side_angstrom": 11.009, "positions_angstrom": {"In": [[9.92, 4.89, 8.56], [3.58, 9.05, 8.34], [9.56, 1.03, 9.25], [6.62, 7.21, 3.88], [3.86, 10.75, 0.34], [4.43, 5.78, 6.52], [1.49, 3.27, 8.2], [4.9, 2.92, 0.15], [7.55, 9.82, 6.49], [10.77, 10.04, 6.1], [9.62, 7.01, 6.16], [7.82, 1.48, 4.46], [8.16, 3.52, 0.14], [1.96, 7.98, 0.37], [4.06, 1.35, 8.48], [3.1, 7.87, 4.67], [8.92, 9.53, 3.49], [0.22, 5.49, 0.36], [6.17, 8.38, 0.94], [1.52, 2.36, 0.28], [10.15, 4.37, 3.11], [7.1, 2.58, 8.21], [3.55, 5.85, 2.45], [6.86, 6.71, 8.8], [6.45, 10.17, 9.38], [2.66, 2.61, 3.05], [1.18, 10.31, 2.96], [9.49, 9.21, 0.27], [7.69, 4.48, 5.66], [10.47, 2.11, 5.83], [4.91, 10.49, 3.79], [2.65, 0.27, 5.83], [9.97, 1.34, 2.01], [3.1, 5.49, 9.48]], "Mg": [[1.1, 0.07, 8.67], [6.28, 3.89, 2.65], [8.51, 6.34, 1.17], [10.74, 8.47, 8.76], [0.41, 7.19, 3.56], [1.6, 7.11, 7.3], [5.26, 2.04, 5.48], [1.55, 4.93, 5.49], [7.04, 0.6, 1.11]], "O": [[9.26, 5.47, 4.74], [10.3, 10.19, 1.89], [8.97, 10.86, 5.26], [3.39, 5.71, 4.64], [8.85, 1.49, 0.26], [4.24, 3.93, 2.2], [6.17, 5.83, 5.38], [8.08, 0.35, 2.74], [1.07, 1.29, 2.2], [2.26, 9.78, 1.22], [4.24, 10.66, 7.12], [8.17, 5.67, 7.49], [8.05, 8.23, 5.02], [9.65, 2.45, 3.83], [10.97, 3.5, 1.2], [6.24, 0.26, 5.23], [6.44, 3.73, 9.91], [0.78, 0.58, 4.94], [10.78, 6.69, 7.93], [3.79, 1.44, 4.37], [2.4, 7.55, 9.31], [5.49, 6.68, 2.11], [0.91, 4.74, 9.56], [2.19, 7.45, 2.74], [2.84, 9.92, 4.23], [8.08, 4.6, 2.07], [10.45, 10.18, 9.7], [5.26, 2.65, 7.29], [4.97, 5.94, 8.55], [3.25, 3.27, 9.79], [10.45, 6.24, 2.17], [0.63, 1.79, 9.59], [9.26, 5.28, 10.59], [3.44, 7.68, 6.72], [5.1, 8.51, 4.33], [8.32, 2.61, 6.33], [3.36, 1.71, 1.08], [2.85, 10.82, 9.5], [7.96, 8.05, 2.23], [6.48, 3.14, 4.41], [10.89, 8.99, 4.17], [6.5, 2.45, 1.38], [5.38, 0.91, 10.12], [1.27, 9.36, 7.49], [4.84, 9.03, 10.33], [7.44, 7.25, 10.68], [10.61, 0.75, 7.41], [2.48, 5.9, 0.53], [7.57, 9.97, 0.1], [10.92, 7.71, 10.81], [2.56, 5.06, 7.33], [6.48, 8.67, 7.92], [0.11, 3.88, 6.73], [5.42, 10.36, 1.79], [1.24, 3.92, 3.84], [7.64, 0.45, 8.23], [0.84, 6.79, 5.42], [8.97, 3.05, 9.02], [9.41, 8.86, 7.23], [2.34, 1.65, 7.32]]}}, "density": {"method": "The volume that VASP's r²SCAN+rVV10 gave after the learned potential's quench.", "known_error": "It was 4% from the measured density (root mean square) in 45 oxide glasses and dense films.", "g_per_cm3": 6.33}, "thermal_conductivity": {"method": "Calculated by the harmonic theory of Allen and Feldman, in r²SCAN+rVV10 without spin, by our plane-wave PAW DFT code. That relaxed the cell's atoms again at its volume, to 0.003 eV/Å, and found its force constants by perturbation theory, at 500 eV and Γ. They were interpolated to 4×4×4 wavevectors, with the long-ranged forces of the Born charges. A mode's diffusivity sums its couplings to the others by the heat flux, and we gave that sum's delta function a Gaussian's standard deviation of 1 meV, which is four spacings of the lower half of the modes. The modes have Bose–Einstein statistics, and the structure is frozen at every temperature. Anharmonicity, the long free paths of sound waves, any electrons' heat and a film's interfaces are left out.", "known_error": "It usually reads low, and it failed its check on films. For about 55 bulk oxide glasses at room temperature, it gave a median 0.8 of the measured value, and 0.65 to 1.1 for eight in ten. About a quarter of those were measured as diffusivities, which we multiplied by our own heat capacities. For 19 oxide and nitride films the median was 0.8 too, but that range was 0.5 to 1.6, and it predicted the changes between one laboratory's films no better than assuming none. In–Zn and In–Ga–Zn oxides read 0.45 to 0.75, and no oxide of Hf or Zr could be checked. Other temperatures are nearly unchecked, and the cold values can be much lower still, as Si₃N₄'s was at 100 K.", "at_300_k_w_per_m_k": 0.789, "along_x_y_and_z_at_300_k_w_per_m_k": [0.765, 0.764, 0.838], "by_temperature_w_per_m_k": {"100 K": 0.423, "150 K": 0.568, "200 K": 0.671, "250 K": 0.741, "300 K": 0.789, "400 K": 0.846, "500 K": 0.877, "600 K": 0.895}}, "dielectric_response": {"method": "Perturbation theory in r²SCAN+rVV10 by our DFT code, on a shifted 2×2×2 mesh, with the ions' part from the harmonic modes at Γ. One soft mode can dominate that part in a cell.", "known_error": "These weren't themselves checked against measurements. In 356 oxide cells both constants were a median 2% above those of a method in VASP, whose static constant erred by about 25% against measured oxides. That one was 1.6 to 1.8 times too high for five of nine films with much La or Zr, and only 0.4 to 0.6 of the four highest measured constants, those of Nb₂O₅, SrTa₂O₆, LaLuO₃ and a bismuth borate.", "electronic_dielectric_constant": 4.35, "static_dielectric_constant": 15.1, "mean_born_charges_e": {"In": 3.22, "Mg": 2.04, "O": -2.13}}, "notes_on_the_results": {"remarks": ["1 of the 6 melts showed Bragg peaks at first, and ended amorphous only when cooled again, faster.", "1 of the 6 melts ended with crystallites or stacked layers, and is left out."]}, "run_times": ["r²SCAN+rVV10 relaxation, perturbation theory with a field and Allen–Feldman sums in our DFT code (103 atoms): 623 s on 16 vCPUs (AMD EPYC)."]}